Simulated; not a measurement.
{"what": "The passage of one Cu atom through monolayer 1T-SnS₂ with no defect.", "series": ["Metals through monolayer 1T-SnS₂ with no defect (the metal changes)", "Cu through openings in monolayer 1T-SnS₂ (the opening changes)", "Cu through sheets with no defect (the sheet changes)"], "method": "Plane-wave PAW DFT in our DFT code, with a smooth cutoff about 450 eV, Gaussian smearing of 0.01 eV, a dipole correction and a search for lower electronic states at each minimum and top. Structures, and every value that names no other method, are from r²SCAN+rVV10 on Γ alone, at its own lattice constant. The values of HSE06+rVV10, rev-vdW-DF2, RPBE are single points at those structures, and not their own minima or saddles. HSE06's rVV10 has our DFT code's own fitted damping. RPBE has no dispersion. Each value under energies includes the change that r²SCAN+rVV10 gave on a Γ-centred 3×3 k-mesh. The periodic cell is neutral, with one guest, and the sheet free-standing, with no substrate, metal film or field. Energies are static, with no zero-point or thermal terms, and with collinear spin and no spin–orbit coupling.", "search": "The learned potential PET-MAD-S 1.6 proposed the structures: it dropped the atom on up to ten spots of each face (or of one, where they're alike) and put it at 16 random places in the sheet, all within 2.4 Å of the cell's middle, and relaxed 14 ways through, of which 1 had its minima relaxed in DFT. The minima and tops given here were then relaxed in r²SCAN+rVV10, with every atom free and the cell fixed, the tops by a climbing elastic band. The atom was also dropped on any of the usual sites that those lacked in r²SCAN+rVV10 itself. The path is the lowest over all those hops, which may be joined through copies by symmetry. Hops that looked far lower than the highest weren't climbed. No path was tried on which the atom stays behind in place of one of the sheet's, so a lower route may exist.", "lab_check": "The barriers are unchecked, as we found no measured one for a metal's passage through a known opening. Against related measurements, mostly on supported sheets or bulk crystals, r²SCAN+rVV10 missed two of our marks. Taking a top under the free atom's energy plus 0.3 eV as passable, it gave 4 of 5 reported outcomes (3 of them inferred with DFT's help), but not the only one that was blocked, Au at bilayer silica. For K on graphene it gave a binding 46% (0.46 eV) stronger, and a height just over 7% lower, than those on graphite, against marks of 25% and 7%. It met our marks on 6 bond lengths in graphene's holes (1.2% off on average; 4 are EXAFS fits of N-doped carbon powders) and on adatoms' sites and magnetism (5 of 6 right, but not Co's site).", "known_errors": "The search can miss a lower path or minimum. A second one, with other random starts and twice the effort, moved 5 of 58 random cases' barriers by over 0.1 eV: one down by 0.4 eV (53%), and four up by 8 to 14%. Another learned potential led DFT to a barrier over 0.1 eV lower in 2 of 27 (by 4 to 5%), and to such a deeper minimum in 1 of 28 (by 7% of its binding). Cells about twice as large moved 10 barriers by 0.05 eV on average (1.5% of their mean, but 45% of the smallest), and their binding energies by up to 7%, though the cases that depend most on the k-mesh weren't among them. In 4 cases VASP, on the same structures, differed by up to 0.02 eV in the barrier (at most 8%) and up to 0.13 eV in the binding energy (29% of that one).", "definitions": "A minimum counts if the guest has pulled none of the sheet's atoms from its place, or else only where no other was found. A landing is the lowest such one that an atom dropped from that side relaxed into, which can lie within the sheet, or at which the proposed paths stopped at over 2.0 Å from the middle on that side, if the way from there has the same top. A barrier is the path's top over that landing, so it leaves out the energy to get away again afterwards. The binding energy is the free atom's and the empty sheet's, less that of the deepest minimum that counts, which needn't lie on the path. A height is over the sheet's middle plane, as that lies about the atom. The solid metal is fcc Cu. An atom is out of its place if it has lost over half of its bonds or, except at a landing, if the guest has taken its site. Such exchanges weren't searched for, and can lie much deeper.", "empty_sheet": {"cell": "Sn16S32", "unstrained_lattice_constant_A": 3.655, "faces_are_alike": true, "widest_straight_channel_radius_to_the_nuclei_A": 1.21, "cell_moment_muB": {"r²SCAN+rVV10": 0.0, "HSE06+rVV10": 0.0, "rev-vdW-DF2": 0.0, "RPBE": 0.0}, "highest_filled_and_lowest_empty_level_from_the_upper_vacuum_eV": {"r²SCAN+rVV10": [-7.16, -5.14], "HSE06+rVV10": [-7.49, -4.97]}}, "free_atom_moment_muB": {"r²SCAN+rVV10": 1.0, "HSE06+rVV10": 1.0, "rev-vdW-DF2": 1.0, "RPBE": 1.0}, "energies": {"barrier_from_above_eV": {"r²SCAN+rVV10": 2.13, "HSE06+rVV10": 2.1, "rev-vdW-DF2": 2.07, "RPBE": 2.16}, "binding_energy_eV": {"r²SCAN+rVV10": 3.16, "HSE06+rVV10": 2.54, "rev-vdW-DF2": 2.86, "RPBE": 2.22}, "top_over_the_free_atom_eV": {"r²SCAN+rVV10": -1.03, "HSE06+rVV10": -0.44, "rev-vdW-DF2": -0.79, "RPBE": -0.06}, "deepest_minimum_over_the_solid_metal_eV": {"r²SCAN+rVV10": 0.97}, "top_over_the_solid_metal_eV": {"r²SCAN+rVV10": 3.11}}, "rates": {"about": "log₁₀ of the passages a second of an atom at the upper landing, by Arrhenius's law with an assumed, and not calculated, attempt frequency of 10¹³ per second. It leaves out getting away on the far side, and the atom's leaving by easier ways.", "at_100_C": {"r²SCAN+rVV10": -15.8, "HSE06+rVV10": -15.4, "rev-vdW-DF2": -15.0, "RPBE": -16.2, "spread_in_decades": 1.2}, "at_400_C": {"r²SCAN+rVV10": -2.9, "HSE06+rVV10": -2.7, "rev-vdW-DF2": -2.5, "RPBE": -3.2, "spread_in_decades": 0.7}}, "top_of_the_path": {"nearest_neighbours_A": {"S": [2.15, 2.15], "Sn": [2.39, 2.39]}, "guest_hirshfeld_moment_muB": 0.02, "guest_bader_charge_e": 0.29, "sheet_bonds_opened": ["S–Sn from 2.57 to 3.64 Å", "S–Sn from 2.57 to 3.64 Å"], "largest_move_of_a_sheet_atom_A": 0.8, "cell_moment_muB": {"r²SCAN+rVV10": 1.0, "HSE06+rVV10": 1.0, "rev-vdW-DF2": 1.0, "RPBE": 1.0}, "about_the_moments": "On the finer k-mesh r²SCAN+rVV10 gives the cell 0.11 μB, so these moments, and the splitting of any levels, come partly from the coarser one.", "highest_filled_and_lowest_empty_level_from_the_upper_vacuum_eV": {"r²SCAN+rVV10": [-5.51, -5.35], "HSE06+rVV10": [-5.55, -5.19]}, "energy_of_bending_the_sheet_alone_eV": 2.31}, "structures": {"about": "Cartesian positions in Å, from r²SCAN+rVV10, of the guest and of 24 of the sheet's atoms about its way.", "cell": [[14.62, 0.0, 0.0], [-7.31, 12.662, 0.0], [0.0, 0.0, 17.0]], "empty": ["Sn -0.91 1.58 0.00", "S 0.91 0.53 1.46", "S -0.91 -0.53 -1.46", "S -0.91 3.69 1.46", "S -2.74 2.64 -1.46", "Sn 0.91 -1.58 0.00", "S 2.74 -2.64 1.46", "S 0.91 -3.69 -1.46", "Sn 2.74 1.58 0.00", "S 4.57 0.53 1.46", "S 2.74 -0.53 -1.46", "Sn 0.91 4.75 0.00", "S 2.74 3.69 1.46", "S 0.91 2.64 -1.46", "Sn 4.57 -1.58 0.00", "S 4.57 2.64 -1.46", "S -4.57 -2.64 1.46", "Sn -4.57 1.58 0.00", "S -2.74 0.53 1.46", "S -4.57 -0.53 -1.46", "Sn -0.91 -4.75 0.00", "Sn -2.74 -1.58 0.00", "S -0.91 -2.64 1.46", "S -2.74 -3.69 -1.46"], "top_of_the_path": ["Cu 0.00 0.00 0.00", "Sn -1.21 1.95 -0.64", "S 1.08 0.51 1.79", "S -1.08 -0.51 -1.79", "S -0.97 3.66 1.22", "S -3.05 2.87 -1.86", "Sn 1.21 -1.95 0.64", "S 3.05 -2.87 1.86", "S 0.97 -3.66 -1.22", "Sn 2.75 1.52 0.19", "S 4.66 0.52 1.62", "S 2.76 -0.65 -1.16", "Sn 0.93 4.76 -0.10", "S 2.67 3.72 1.48", "S 1.04 2.68 -1.57", "Sn 4.67 -1.59 0.17", "S 4.49 2.57 -1.37", "S -4.49 -2.57 1.37", "Sn -4.67 1.59 -0.17", "S -2.75 0.65 1.16", "S -4.66 -0.52 -1.62", "Sn -0.93 -4.76 0.10", "Sn -2.75 -1.52 -0.19", "S -1.04 -2.68 1.57", "S -2.67 -3.72 -1.48"]}, "run_times": ["relaxation with r²SCAN+rVV10 in our DFT code (3 atoms): 7 s on 8 vCPUs (AMD EPYC).", "starting structures, relaxed by the learned potential PET-MAD-S 1.6 (48 atoms): 23 s on 4 vCPUs (AMD EPYC).", "r²SCAN+rVV10 relaxations in our DFT code, with searches for lower electronic states, 6 runs (48 to 49 atoms): 19 to 107 s each on 16 vCPUs (AMD EPYC).", "a search for resting places and paths, by the learned potential PET-MAD-S 1.6 (49 atoms): 576 s on 8 vCPUs (AMD EPYC).", "r²SCAN+rVV10 climbing elastic band in our DFT code, with a search for lower electronic states at its top (49 atoms): 388 s on 16 vCPUs (AMD EPYC).", "single points in our DFT code, with searches for lower electronic states, by r²SCAN+rVV10, rev-vdW-DF2, RPBE, 4 runs (1 to 49 atoms): 31 to 230 s each on 16 vCPUs (AMD EPYC).", "HSE06+rVV10 single point in our DFT code, started from r²SCAN+rVV10's, with searches for lower electronic states, 4 runs (1 to 49 atoms): 20 to 25 s each on one H200.", "single points in our DFT code, with searches for lower electronic states, by r²SCAN+rVV10 (48 atoms): 17 s on 16 vCPUs (AMD EPYC).", "r²SCAN+rVV10 relaxation of the solid metal in our DFT code (1 atoms): 8 s on 8 vCPUs (AMD EPYC)."]}